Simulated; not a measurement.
{"formula": "CeFe4P12", "space_group": "Im-3", "property": "the elastic constants, and the bulk, shear and Young's moduli", "method": {"name": "small strains, starting from the crystal as relaxed in r²SCAN+D3", "program": "our DFT code", "run_in": "r²SCAN+D3", "as_run": ["Our DFT code strained the relaxed crystal, in r²SCAN+D3."], "in_general": "The cell is strained slightly along each independent direction, its atoms are relaxed, and the elastic constants are read from the stresses, in the ground state's own method and magnetic order. The moduli are Hill's means for a dense polycrystal at 0 K. They say how a perfect crystal gives at first, and nothing of when it yields or breaks. Our DFT code, VASP or ABINIT gives the forces and stresses, and our own scripts fit the constants to them. Outside our DFT code they also relax the atoms, and they correct VASP's stress for its cutoff."}, "notes": ["Our DFT code strained the relaxed crystal, in r²SCAN+D3."], "values": {"bulk_modulus_in_GPa": 176, "shear_modulus_in_GPa": 150, "Young's_modulus_in_GPa": 351}, "structure": {"cell": {"a": 7.72}, "sites": [["Ce", "2a", 0, 0, 0], ["Fe", "8c", 0.25, 0.25, 0.25], ["P", "24g", 0, 0.1512, 0.3514]], "relaxed_in": "r²SCAN+D3", "starting_structure": "a calculated one from the Materials Project"}, "notes_on_the_results": {"notes": ["Elastic constants in GPa (atoms relaxed under strains of about 1%): C₁₁ = 390, C₁₂ = 68.3, C₄₄ = 144.", "A polycrystal, by Hill's mean: bulk modulus 176 GPa, shear modulus 150 GPa, Young's modulus 351 GPa, Poisson's ratio 0.17."]}, "run_times": {"this_calculation": ["Our DFT code, r²SCAN+D3 relaxation in a fixed cell for the elastic constants, 2 runs (17 atoms, 6×6×6 k-mesh, 4 steps): 39 to 75 s each on 16 vCPUs."]}}